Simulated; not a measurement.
{"formula": "La2CoNi3Sb4", "space_group": "P-4m2", "property": "magnetic moments under pressure", "method": {"name": "r²SCAN, from cells of slightly less and more volume with the shape and atoms relaxed, at 0 K", "program": "dft", "known_error": "In our tests of r²SCAN on three strongly magnetic metals, the net moment's fall with pressure was within 12% of the measured one in two of them, but three times too small in YFe₂, and in 29 crystals whose d ln m/d ln V was 1 or more, another meta-GGA found no magnetic order in half, and typically differed by a factor of two in the rest."}, "notes": ["The values leave out spin–orbit coupling.", "The remaining notes are on the crystal's structure and ground state.", "r²SCAN puts the magnetic metals Cr, Fe and Co too low in energy beside many of their compounds, so one that has been made can seem unstable, most of all where that element is among its competing phases.", "r²SCAN can give a metal moments that are too large, or that the real one lacks, and can choose the wrong order."], "caution": "The crystal's structure or ground state is in some doubt; see the notes after the results.", "values": {"log_moment_slope_with_log_volume": 0.71, "hydrostatic_bulk_modulus_GPa": 101}, "structure": {"cell": {"a": 4.493, "c": 10.088}, "sites": [["La", "2g", 0, 0.5, 0.24], ["Co", "1a", 0, 0, 0], ["Ni", "1b", 0.5, 0.5, 0], ["Ni", "2g", 0, 0.5, 0.6192], ["Sb", "1c", 0.5, 0.5, 0.5], ["Sb", "1d", 0, 0, 0.5], ["Sb", "2g", 0, 0.5, 0.8702]], "relaxed_in": "r²SCAN", "starting_structure": "a calculated one from the Alexandria database"}, "ground_state": {"method": "r²SCAN", "program": "dft", "energy_above_hull_meV_per_atom": 32, "magnetic_order": "antiferromagnetic", "kind_of_order_is_decided_in_this_method": false}, "notes_on_the_results": {"notes": ["With 2% less and more volume (steps of 0.02 in ln V), and the shape and atoms relaxed, in the same magnetic order, the pressure changes by +2.11 and −1.91 GPa, which is a bulk modulus of 101 GPa. Each 1% of volume changes a by 0.34% and c by 0.31%.", "The integral of the spin density's size, which is 0.23 μB per atom, changes by −1.44% when squeezed and by +1.41% when stretched, so d ln m/d ln V is 0.71.", "The remaining notes are on the crystal's structure and ground state.", "The magnetic order is undecided, since the lowest states are too close to rank with confidence."]}, "run_times": {"this_property": ["r²SCAN relaxation in a fixed cell, 5 runs (20 atoms, 256 k-points, spin-polarised): from 67 s (1 step) to 2.7 min (4 steps) on 16 vCPUs (AMD EPYC), summing to 8.7 min."]}}